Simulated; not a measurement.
{"formula": "As4S3", "space_group": "Pnma", "property": "the elastic constants, and the bulk, shear and Young's moduli, in a hybrid", "method": {"name": "small strains in a hybrid, starting from the crystal as relaxed in HSEsol", "program": "dft", "run_in": "HSEsol", "as_run": ["The DFT code strained the relaxed crystal in HSEsol. Its stresses are corrected for a coarse k-mesh by runs of r²SCAN."], "in_general": "The crystal is strained slightly along each independent direction, in the hybrid that relaxed it and its own magnetic order. Each cell's atoms are relaxed on a coarse k-mesh, and r²SCAN's change of stress on a fine one corrects for that, except in a magnetic or correlated insulator, or where a strain nearly closes r²SCAN's gap. The moduli are Hill's means at 0 K. The DFT code relaxes the crystal and each strained cell's atoms, and gives the stresses. Our own scripts combine them and fit the constants.", "caveats": ["Another known form has the same space group, so a measurement may be of that."]}, "notes": ["The DFT code strained the relaxed crystal in HSEsol. Its stresses are corrected for a coarse k-mesh by runs of r²SCAN."], "structure": {"cell": {"a": 9.13, "b": 8.045, "c": 10.369}, "sites": [["As", "4c", 0.0188, 0.25, 0.0824], ["As", "4c", 0.1639, 0.25, 0.5553], ["As", "8d", 0.1526, 0.5962, 0.7785], ["S", "4c", 0.402, 0.25, 0.6035], ["S", "8d", 0.1662, 0.0424, 0.413]], "relaxed_in": "HSEsol", "starting_structure": "a measured one from the Crystallography Open Database"}, "values": {"bulk_modulus_in_GPa": 6, "shear_modulus_in_GPa": 3, "Young's_modulus_in_GPa": 8}, "notes_on_the_results": {"notes": ["Elastic constants in GPa (atoms relaxed under strains of about 1%, x along a and y in the plane of a and b): C₁₁ = 10.9, C₁₂ = 4.0, C₁₃ = 3.5, C₂₂ = 7.7, C₂₃ = 4.6, C₃₃ = 7.9, C₄₄ = 4.4, C₅₅ = 5.1, C₆₆ = 3.3.", "A polycrystal, by Hill's mean: bulk modulus 5.6 GPa, shear modulus 3.2 GPa, Young's modulus 8.2 GPa, Poisson's ratio 0.26.", "Held at HSEsol's lattice and not its own, and with its atoms relaxed, r²SCAN gives a bulk modulus of 10.3 GPa and a shear modulus of 5.0 GPa."]}, "run_times": {"this_calculation": ["r²SCAN relaxation in a fixed cell for the elastic constants, 7 runs (28 atoms, 36 k-points): from 38 s to 82 s (both of those: 7 steps) on 16 vCPUs, summing to 5.5 min.", "HSEsol relaxation in a fixed cell for the elastic constants, 6 runs (28 atoms, 4 k-points): from 6.9 min (5 steps) to 23 min (6 steps) on 16 vCPUs, summing to 70 min.", "r²SCAN single point for the elastic constants, 6 runs (28 atoms, 4 k-points): 14 to 15 s each on 4 vCPUs (Intel Xeon), summing to 87 s.", "r²SCAN single point for the elastic constants, 6 runs (28 atoms, 36 k-points): 9 to 40 s each on 16 vCPUs, summing to 98 s.", "Together these used 21 vCPU-hours."]}}